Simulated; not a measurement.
{"formula": "MgF2", "space_group": "Pbcn", "property": "point defect", "of": {"defect": "interstitial F"}, "method": {"name": "HSE06 supercell at one k-point, with the atoms held where r²SCAN left them after a search in PBEsol, and corrected for its size", "program": "VASP 6.6.1, with our DFT code for the band gap and the permittivities, and pydefect 0.10.1 for the correction", "known_error": "This sort of defect wasn't checked systematically, but donors' levels deeper than 0.1 eV were 0.3 eV from measured ones on average, and anion vacancies' 0.5 eV."}, "notes": ["Charges from +1 to −1 were calculated, in a supercell of 96 atoms whose images lie 10.7 Å apart. There, at one mean-value k-point, away from Γ, VASP relaxed twelve defect structures with PBEsol, and then, with r²SCAN, the best at each charge that the defect held. A relaxation stops, often at its first step in the second functional, once it is predicted to gain under 4 meV more in the first or 8 meV in the second, and that gain is counted. One that runs out of steps may have up to 50 meV left. The size correction (after Kumagai and Oba) uses a static permittivity of 5.3 to 5.5 by axis.", "Each charge's spin was chosen in PBEsol, at a k-point that splits degenerate levels, so a higher one may be the true one. Only the nearest neighbours are listed, so longer bonds may be left out.", "The remaining notes are on the crystal's structure and ground state.", "The gap of a halide in r²SCAN is typically 25 to 35% too narrow, by our tests."], "caution": "Some of these results are doubtful; see the notes after them.", "values": {"host_band_gap_eV": 9.66, "stable_charges": [1, 0, -1], "transition_levels": [{"charges": "+1/0", "above_valence_band_eV": 1.0, "below_conduction_band_eV": 8.67}, {"charges": "0/-1", "above_valence_band_eV": 2.94, "below_conduction_band_eV": 6.72}]}, "structure": {"cell": {"a": 4.582, "b": 5.554, "c": 5.045}, "sites": [["Mg", "4c", 0, 0.1565, 0.25], ["F", "8d", 0.2297, 0.1151, 0.5822]], "relaxed_in": "r²SCAN", "starting_structure": "a calculated one from the Materials Cloud three-dimensional crystals database, as copied in the data set Massive Atomic Diversity"}, "ground_state": {"method": "r²SCAN", "program": "our DFT code", "energy_above_hull_meV_per_atom": 7, "magnetic_order": "none"}, "notes_on_the_results": {"notes": ["VASP then ran HSE06 on three of the defect's structures and on the perfect cell, with the atoms held. Those are the states that were stable in r²SCAN or might become so, and the hybrid hasn't tested any other charge. The valence-band top is the perfect cell's highest level, moved by r²SCAN's step from its k-point to the true top, and the gap of 9.7 eV is HSE06's by our DFT code.", "As the Fermi level rises through the gap, the defect's charge goes from +1 to 0, then −1. (+1/0) lies 1.00 eV above the valence-band top and 8.67 eV below the conduction-band bottom. (0/−1) lies 2.94 eV above the valence-band top and 6.72 eV below the conduction-band bottom.", "Counting from the valence-band top, the study from r²SCAN's energies, in the same gap, has (+1/0) at 1.27 eV; (0/−1) at 3.13 eV.", "At a charge of −1, it has 4 Mg at 2.05 to 2.47 Å and 4 F at 2.23 to 2.44 Å, and 2 F atoms have moved 0.7 to 0.8 Å away from it. At a charge of 0, with one unpaired electron and 82% of the atoms' spin on two F, it has 2 F at 1.93 to 2.04 Å and 1 Mg at 2.00 Å, and one F atom has moved 0.7 Å away from it. At a charge of +1, it has 2 F at 1.73 Å and 1 Mg at 2.07 Å.", "At a charge of +1, HSE06 leaves a force of 1.0 eV/Å, net of any in the perfect cell, on an atom, so that state might gain up to some tenths of an eV by relaxing.", "In the study in r²SCAN, the last hole at a charge of +1 is bound hardly more deeply, if at all, than one that traps itself in the perfect crystal, which gains 1.80 eV with its self-interaction avoided. So it may belong or pass to the host, and that charge may not be stable. HSE06 often makes so wide a gap too narrow, by a few tenths of an eV or, in the widest, by over 2 eV, so levels may lie further from one edge or both than is given, and one just inside the true gap may be missed.", "The remaining notes are on the crystal's structure and ground state.", "The crystal lies 7 meV per atom above another structure of this formula, one from the Materials Project in space group P4_2/mnm."]}, "run_times": {"this_property": ["Our DFT code, r²SCAN single point (12 atoms, 72 k-points): 3 s on 4 vCPUs (AMD EPYC 9R05).", "Our DFT code, HSE06 single point with band energies (12 atoms, 54 k-points, bands at 1 k-point): 17 s on 16 vCPUs (AMD EPYC).", "Our DFT code, r²SCAN single point with band energies (12 atoms, 192 k-points, bands at 4 k-points): 9 s on 4 vCPUs (AMD EPYC).", "Our DFT code, r²SCAN DFPT Γ-point phonons, permittivity and Born charges with their ground state (12 atoms, 72 k-points, further k-points of its own for the field's response): 13 s on 16 vCPUs (AMD EPYC).", "pydefect, finite-size charge corrections, 14 runs: 2 to 3 s each on 4 vCPUs (AMD EPYC), summing to 38 s.", "Its runs, timed or not, include those on the perfect crystal, and the semilocal search for the defect's structures."]}}